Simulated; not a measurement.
{"formula": "K4(O2)6Br", "space_group": "Im-3", "property": "electric field gradients and quadrupole couplings", "method": {"name": "r²SCAN", "program": "dft", "known_error": "In our tests on 74 crystals, none a known magnet or with a U, 83 quadrupole couplings lay typically 10% from the measured ones, but small ones can be far off, and in four salts with nearly degenerate d orbitals Fe's Mössbauer splittings were mostly 1.6 to 3 times too large."}, "notes": ["The gradients are for atoms at rest. Vzz is the tensor's principal value of largest size. A coupling is the size of eQVzz/h, for the isotope's tabulated quadrupole moment Q (Stone, IAEA, INDC(NDS)-0833, 2021).", "The gradients are those of the magnetic state, whose order, uneven filling of the orbitals or slight distortion can give a site a gradient or an asymmetry that the structure's symmetry forbids. Where it makes a site's atoms differ, the largest is given. An NQR line leaves out the hyperfine field of that order, which would split it.", "The remaining notes are on the crystal's structure and ground state.", "r²SCAN can choose the wrong magnetic order, or give one to a crystal that really has none."], "caution": "The crystal's structure or ground state is in some doubt; see the notes after the results.", "values": {"sites": {"K": {"Vzz_1e21_V_per_m2": 1.32, "asymmetry": 0.02, "Vzz_axis": "along ⟨111⟩", "isotope": "39K", "quadrupole_coupling_size_MHz": 1.92, "highest_NQR_line_MHz": 0.962}, "Br": {"Vzz_1e21_V_per_m2": -0.018, "asymmetry": 0.59, "isotope": "79Br", "quadrupole_coupling_size_MHz": 0.135, "highest_NQR_line_MHz": 0.071}, "O": {"Vzz_1e21_V_per_m2": 18.3, "asymmetry": 0.8, "isotope": "17O", "quadrupole_coupling_size_MHz": 11.4, "highest_NQR_line_MHz": 3.1}}}, "structure": {"cell": {"a": 8.397}, "sites": [["K", "8c", 0.25, 0.25, 0.25], ["Br", "2a", 0, 0, 0], ["O", "24g", 0, 0.1212, 0.4249]], "relaxed_in": "r²SCAN", "starting_structure": "a calculated one from the Alexandria database"}, "ground_state": {"method": "r²SCAN", "program": "dft", "energy_above_hull_meV_per_atom": 39, "magnetic_order": "ferrimagnetic", "kind_of_order_is_decided_in_this_method": false}, "notes_on_the_results": {"notes": ["Among the atoms of K, Vzz lies along 4 different directions.", "The remaining notes are on the crystal's structure and ground state.", "The magnetic order is undecided, since the lowest states are too close to rank with confidence.", "The gap depends on the order: in r²SCAN and on the same k-points, another state, with opposed spins and no net moment, has a gap that is 0.30 eV wider.", "Where a spin is spread over several atoms, as here, the gap in r²SCAN was typically about half of HSE06's in our tests."]}, "run_times": {"this_property": ["r²SCAN single point with electric field gradients (17 atoms, 6×6×6 k-mesh, spin-polarised): 18 s on 16 vCPUs (AMD EPYC)."]}}